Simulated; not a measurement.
{"formula": "AgGaCr4S8", "space_group": "F-43m", "property": "relaxed structure and formation energy", "method": {"name": "r²SCAN", "program": "dft", "known_error": "On compounds other than oxides and halides in our tests, it missed measured formation enthalpies by 0.06 eV per atom and volumes by 1.6% on average. Its competing phases and elements may have used any of our builds. Put on one zero, their energies agreed within 0.13 meV per atom in nine of ten, but about one magnetic run in fifty ended in another state."}, "notes": ["A learned potential took the relaxation's first steps, and DFT finished it. No distortion of lower symmetry was looked for, except any that an order of spins or orbitals brings, so the crystal may be unstable against one.", "The hull is built from a list of measured and predicted phases of these elements, in the same method. Most of those were relaxed by a learned potential and then loosely by DFT, which in a few left the potential's cell as it was.", "In our tests the cohesive energies of 22 transition metals missed by 0.4 eV per atom on average, and a compound carries its elements' errors in proportion.", "A label such as S1 counts that element's sites, in the structure's order.", "Our list of phases has no other structure of this formula, so none was compared.", "Its gap is called direct or indirect in the zone of the magnetic cell, which is twice as large as the crystal's primitive cell and folds its bands.", "r²SCAN can choose the wrong magnetic order, or give one to a crystal that really has none."], "caution": "Some of these results are doubtful; see the notes after them.", "values": {"formation_energy_eV_per_atom": -0.956, "energy_above_hull_meV_per_atom": 0, "cohesive_energy_eV_per_atom": 4.05, "band_gap_eV": 1.25, "gap_is_direct": false, "least_direct_gap_eV": 1.26, "density_g_per_cm3": 4.14, "volume_Å3_per_atom": 18.39, "magnetic_order": "antiferromagnetic", "kind_of_order_is_decided_in_this_method": true, "net_moment_μB_per_formula_unit": 0.0, "dimensions_of_bonding": 3, "is_polar": false, "nearest_neighbours_Å": {"Ga–S": 2.32, "Cr–S": 2.35, "Ag–S": 2.43}, "neighbours": {"Ag": "4 S at 2.43 Å [AgS₄ tetrahedron]", "Ga": "4 S at 2.32 Å [GaS₄ tetrahedron]", "Cr": "6 S (3 at 2.35 and 3 at 2.48 Å) [CrS₆ octahedron, angles 85 to 95°]", "S1": "1 Ga at 2.32 Å and 3 Cr at 2.48 Å", "S2": "3 Cr at 2.35 Å and 1 Ag at 2.43 Å"}, "shortest_distances_of_other_pairs_Å": {"Cr–Cr": 3.48}, "lowest_mixture_of_other_formulas": [{"formula": "Cr2S3", "space_group": "R-3", "share_of_atoms": 0.714, "formation_energy_eV_per_atom": -1.044, "structure_is_from": "the Materials Project"}, {"formula": "AgGaS2", "space_group": "I-42d", "share_of_atoms": 0.286, "formation_energy_eV_per_atom": -0.634, "structure_is_from": "the Materials Project"}], "energy_above_that_mixture_meV_per_atom": -29}, "structure": {"cell": {"a": 10.099}, "sites": [["Ag", "4a", 0, 0, 0], ["Ga", "4c", 0.25, 0.25, 0.25], ["Cr", "16e", 0.6283, 0.6283, 0.6283], ["S", "16e", 0.3829, 0.3829, 0.3829], ["S", "16e", 0.8608, 0.8608, 0.8608]], "relaxed_in": "r²SCAN", "before_relaxation": {"source": "a calculated one, made by putting other elements into a structure from the Materials Project or the Crystallography Open Database and relaxing it with the learned potential PET-OMat", "space_group": "F-43m", "cell": {"a": 10.127}, "sites": [["Ag", "4a", 0, 0, 0], ["Ga", "4c", 0.25, 0.25, 0.25], ["Cr", "16e", 0.6287, 0.6287, 0.6287], ["S", "16e", 0.3845, 0.3845, 0.3845], ["S", "16e", 0.8604, 0.8604, 0.8604]]}}, "notes_on_the_results": {"notes": ["Through its 4 S, Ag shares corners with 12 Cr. Through its 4 S, Ga shares corners with 12 Cr. Through its 6 S, Cr shares edges with 6 Cr, and corners with 3 Ag and 3 Ga.", "The formation energy is relative to fcc Ag, α-Ga, antiferromagnetic bcc Cr and orthorhombic S₈.", "The relaxed crystal is itself among the listed phases, one built by analogy with a form of CuGaCr₄S₈.", "In its magnetic order, a distortion strains the crystal by up to 0.2%, which is averaged out in the structure that is given.", "Without a U, the gap in r²SCAN of a compound with moments on an open d shell can be several times too narrow."]}, "run_times": {"relaxation_and_ground_state": ["The learned potential PET-OMat, first guess at the structure, which DFT may not use (14 atoms): 9 s on 4 vCPUs (Intel Xeon).", "r²SCAN single point, 10 runs: from 5 s (14 atoms, 4×4×4 k-mesh, light settings) to 64 s (28 atoms, 108 k-points, spin-polarised) on 4 vCPUs, summing to 4.6 min.", "r²SCAN relaxation (14 atoms, 4×4×4 k-mesh, spin-polarised, 6 steps): 4 s on one H100 GPU.", "r²SCAN relaxation (28 atoms, 36 k-points, spin-polarised, 7 steps): 70 s on 4 vCPUs (AMD EPYC 9R45).", "r²SCAN single point with band energies, 2 runs (28 atoms, 108 k-points, spin-polarised): 49 s (bands at 30 k-points) and 55 s (bands at 15 k-points) on 16 vCPUs (Intel Xeon).", "Together these used 51 vCPU-minutes and 4 s of an H100."]}}